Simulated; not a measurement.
{"property": "capture of carriers at a defect's level", "host": "monoclinic HfO₂", "formula": "HfO2", "space_group": "P2_1/c", "defect": "an interstitial Au", "symbol": "Au_i", "level": "(+3/+2)", "series": ["Capture at the levels of Au_i in monoclinic HfO₂", "Capture at the (+3/+2) level of Au_i in monoclinic HfO₂, alone and with a neighbouring defect", "Capture at the (+3/+2) level of interstitials in monoclinic HfO₂", "Capture at the (+3/+2) level of interstitial Au, in several hosts"], "method": "Every value is calculated by DFT, and not measured, in our plane-wave PAW DFT code. Each is under its method's name: the screened hybrid HSE06; DD-r²SCAN, which is r²SCAN with a share of 1/ε∞ = 0.22 of unscreened exact exchange; the middle-range hybrid HISS; or plain r²SCAN, whose gap is too narrow. The cell has 144 sites, on r²SCAN's lattice, with one mean-value k-point and smooth cutoffs centred on 510 eV (HSE06 and HISS) and 540 eV (DD-r²SCAN and r²SCAN). Each charge's start came from a search of many sites, shapes and spins in r²SCAN and HSE06. HSE06 relaxed those starts. To find two states that a downhill path joins, one charge's structure is then given the other charge and relaxed. Each method relaxed both states at those spins, and followed each along the line through the minima, with closed shells kept unpolarised. Lower electronic states were searched for at both minima's structures, and not at the other points. The points take a looser SCF tolerance than the default, which moved a test's energy by under 0.2 meV. Where the carrier leaves its orbital on the defect, the difference of the two curves is extended as a straight line. Levels have Kumagai and Oba's correction (Phys. Rev. B 89, 195205), and count from that method's own band edges. The ions beyond the cell are added, as a second vibration that a point charge displaces, to the relaxation energies, Huang–Rhys factors, light, barriers and cross-sections. Cross-sections follow Alkauskas, Yan and Van de Walle (Phys. Rev. B 90, 075202), on each method's anharmonic curves. All take HSE06's electron–phonon coupling with the bands within 26 meV of the edge, uncorrected for the cell's charge, and a point charge's Sommerfeld factor at HSE06's harmonic mean mass. That analysis is by our own code. There is no spin–orbit coupling, dispersion term, vibrational entropy or narrowing of the gap by vibrations.", "lab_check": {"result": "This kind missed most of the marks that were set before it was compared with measurements. Only its levels passed. The figures are HSE06's, mostly for Si, Ge and GaN, and no gate oxide or silicon nitride was checked.", "levels": "Passed in HSE06 and DD-r²SCAN, and missed in the other two. 55 of 57 were found, and missed by 0.13 eV on average (10% of the gap), and by up to 0.67. DD-r²SCAN's missed by 0.13, HISS's by 0.18 and r²SCAN's by 0.28. Differences within a host missed by 0.14 eV, which is 90% of their mean size, though those over 0.2 eV had the right sign in 93% of pairs. The only three in oxides (Ga₂O₃ and ZnO) were all about 0.4 eV too shallow (34 to 71% of their depth). HSE06's gaps of GaN and AlN are 8% too narrow, and the other hybrids' 5 to 16% too wide. Oxides' gaps may be further off.", "relaxation_energies": "Missed. 20 were too large by 0.17 eV on average (53% of the measured mean), as an offset and not a factor, and the other hybrids' were larger still. In GaN about 0.07 eV of that comes from how the measured ones are defined. Changes within a host were good to 28%, and those over 0.1 eV had the right sign in 96% of pairs. Ten phonon energies were 37% too low, largely as they leave out the ions beyond the cell.", "light": "Missed. All 16 energies were too low, by 0.45 eV on average (17%; DD-r²SCAN's missed by 12% and HISS's by 11%) and by up to 1.3 in ZnO, though changes over 0.2 eV within a host all had the right sign. Ten widths in GaN were within 11% on average, but their order was unreliable.", "cross_sections": "Missed badly. 30 of 44 got a value. The 16 that release under three times their relaxation energy were off by a median factor of 10, and by up to 10⁵. The other 14 were off by a median factor of about 6,000, and by up to 10¹⁰ or more, nearly all too low, as were all 7 at attractive centres.", "barriers": "Missed. The cross-sections' own had a value for only 11, which missed by 0.02 eV on average, or as much as their size. Of the 16 classical barriers on the curves, 8 were under 0.1 eV, and the rest were 0.12 to 2.3 eV. So a high barrier or a small cross-section here doesn't show that the real capture is slow."}, "known_error": "A random sample, of 69 levels of 25 defects, was repeated in HSE06 in a cell about twice as large, at one k-point. In gaps over 2 eV the levels moved by 0.3% of the gap on average, the relaxation energies by 1.5% of their mean and the barriers by 5% of theirs. In narrower gaps those were 1.3%, 7% and 27%, the last mostly in a few cases. Cross-sections typically moved under twofold, but at worst by over 10⁵ (in Ge). By the later, fuller set of those repeats, about one in nine distances between the minima, and one in seven Huang–Rhys factors, moved by 10% or more. Searching 26 crossings in all coordinates changed their barriers by about 20% of their mean, and lowered 5 by over 0.1 eV. In a small cell, VASP's HSE06 repeated 172 sums of the two relaxation energies to 0.3% of their mean in the wider gaps, and to 0.5% in the narrower. In one more it ended in another electronic state, and was 55% higher. A barrier that rests on an extended curve is rough. Searching 47 defects again, with three times the random moves, found a state that was over 0.1 eV lower at 5 of their 154 stable charges (3%), all in oxides.", "definitions": "Q is the mass-weighted distance along the straight line from the higher charge's minimum (x = 0) to the lower's (x = 1). A charge's relaxation energy is its energy at the other's structure above its own minimum. Its phonon energy is from the cell's curvature along Q about that minimum, and its Huang–Rhys factor counts the phonons in its relaxation. A barrier on the curves is the least classical energy at which the two states meet, with the carrier at its band's edge. Tunnelling or a crossing off the line can make a real activation energy far lower, and a repulsive centre's field adds to it. Marcus's is (released − λ)²/4λ, for the mean relaxation energy λ, where the two are within twofold. A capture is inverted if it releases more than the final charge's relaxation energy. Light's energies are vertical ones, between the level and that band's edge. They're given where they lie in the gap and both charges keep the carrier on the defect, and don't show that it glows. A width is at half height, for a Gaussian. It takes one vibration along the line for all those in the cell, and so is narrower than they would give wherever soft and stiff ones both take part. A cross-section is for direct capture by many phonons alone, into one final structure, and is the coefficient over √(3kT/m), with the density-of-states mass. It leaves out capture through excited or hydrogen-like states, other vibrations, Auger capture and light, so a real one can be far larger. The carrier is taken to be in its band, though many oxides trap holes by themselves. A host's atom between the sites, with an empty site beside it, has sometimes just swung aside by about 1 Å, with its bonds whole. A small v is a vacancy.", "notes_with_values_in_HSE06_unless_they_name_another_method": ["In this host HSE06 traps a hole with no defect, about 0.11 eV from its band's edge. So a defect binds one only by as much as its level is deeper than that.", "Some of these results are doubtful; see the notes after them."], "band_gap_eV": {"HSE06": 5.72, "DD-r²SCAN": 6.58, "HISS": 6.58, "r²SCAN": 4.59}, "level_above_valence_band_eV": {"HSE06": 2.17, "DD-r²SCAN": 2.54, "HISS": 2.72, "r²SCAN": 1.45}, "distance_between_the_minima_u½Å": {"HSE06": 2.17, "DD-r²SCAN": 2.16, "HISS": 2.15, "r²SCAN": 2.17}, "longest_move_of_an_atom_Å": {"HSE06": 0.13, "DD-r²SCAN": 0.13, "HISS": 0.14, "r²SCAN": 0.14}, "part_of_each_relaxation_energy_from_ions_beyond_the_cell_eV": 0.28, "states": [{"charge": 3, "net_spin_μB": 0, "structure_in_HSE06": "One Au lies between the sites, with 4 O at 1.96 Å and 2 Hf at 2.65 Å.", "relaxation_energy_eV": {"HSE06": 1.3, "DD-r²SCAN": 1.33, "HISS": 1.42, "r²SCAN": 1.15}, "phonon_energy_meV": {"HSE06": 46, "DD-r²SCAN": 47, "HISS": 49, "r²SCAN": 43}, "Huang_Rhys_factor": {"HSE06": 25.0, "DD-r²SCAN": 26.0, "HISS": 26.0, "r²SCAN": 23.0}}, {"charge": 2, "net_spin_μB": 1, "structure_in_HSE06": "One Au lies between the sites, with 6 O at 2.09 to 2.70 Å and 2 Hf at 2.61 Å.", "relaxation_energy_eV": {"HSE06": 1.42, "DD-r²SCAN": 1.45, "HISS": 1.54, "r²SCAN": 1.29}, "phonon_energy_meV": {"HSE06": 42, "DD-r²SCAN": 43, "HISS": 45, "r²SCAN": 40}, "Huang_Rhys_factor": {"HSE06": 30.0, "DD-r²SCAN": 31.0, "HISS": 31.0, "r²SCAN": 29.0}}], "electron_capture": {"reaction": "Au_i(+3) + e⁻ → Au_i(+2)", "centre": "attractive", "energy_released_eV": {"HSE06": 3.55, "DD-r²SCAN": 4.04, "HISS": 3.86, "r²SCAN": 3.13}, "barrier_rests_on_an_extended_curve_in": "DD-r²SCAN, HISS and r²SCAN", "Marcus's_barrier_eV": {"HSE06": 0.89, "DD-r²SCAN": 1.26, "HISS": 0.96, "r²SCAN": 0.75}, "emitted_light_eV": {"HSE06": 2.13, "DD-r²SCAN": 2.59, "HISS": 2.32, "r²SCAN": 1.84}, "its_width_at_0_K_eV": {"HSE06": 0.66, "DD-r²SCAN": 0.67, "HISS": 0.7, "r²SCAN": 0.62}, "absorbed_light_that_frees_the_carrier_eV": {"HSE06": 4.85, "DD-r²SCAN": 5.37, "HISS": 5.27, "r²SCAN": 4.29}, "doubts_on_the_cross_section": "The coupling along the line is very weak, as it is where symmetry forbids it, so other vibrations, or a band just past the edge, may carry the capture. An attractive centre often captures much faster through its hydrogen-like states.", "direct_multiphonon_cross_section_at_300_K_cm²": {"HSE06": "under 1e-24", "DD-r²SCAN": "under 1e-24", "HISS": "under 1e-24", "r²SCAN": 1.1e-24}, "in_HSE06": {"coupling_eV_per_u½Å": 0.0001, "coupling_taken_at": "Au_i(+2)", "Sommerfeld_factor_at_300_K": 31.0}}, "hole_capture": {"reaction": "Au_i(+2) + h⁺ → Au_i(+3)", "centre": "repulsive", "energy_released_eV": {"HSE06": 2.17, "DD-r²SCAN": 2.54, "HISS": 2.72, "r²SCAN": 1.45}, "barrier_on_the_curves_eV": {"r²SCAN": 0.02}, "Marcus's_barrier_eV": {"HSE06": 0.12, "DD-r²SCAN": 0.24, "HISS": 0.26, "r²SCAN": 0.01}, "emitted_light_eV": {"HSE06": 0.87, "DD-r²SCAN": 1.21, "HISS": 1.3, "r²SCAN": 0.3}, "its_width_at_0_K_eV": {"HSE06": 0.57, "DD-r²SCAN": 0.58, "HISS": 0.61}, "absorbed_light_that_frees_the_carrier_eV": {"HSE06": 3.59, "DD-r²SCAN": 3.99, "HISS": 4.26, "r²SCAN": 2.74}, "doubts_on_the_cross_section": "In r²SCAN the curves cross close to the minimum at which the coupling was taken, where a coupling that is linear in the move vanishes, so the cross-section may be off tenfold or more, mostly by being too small. A point charge overstates the repulsion of so heavy or weakly screened a carrier.", "direct_multiphonon_cross_section_at_300_K_cm²": {"HSE06": 2.9e-22, "DD-r²SCAN": 1.4e-23, "HISS": 8.5e-24, "r²SCAN": 3.4e-21}, "its_range_among_the_hybrids_in_decades": 1.5, "in_HSE06": {"coupling_eV_per_u½Å": 0.049, "coupling_taken_at": "Au_i(+2)", "Sommerfeld_factor_at_300_K": 6.9e-06, "coefficient_at_300_K_cm³_per_s": 1.9e-15, "cross_section_cm²": {"150 K": 3.1e-24, "450 K": 3.8e-21}, "its_activation_energy_near_300_K_eV": 0.17}}, "agreement_between_methods": {"the_level_lies": {"in the gap's lower half": "HSE06, DD-r²SCAN, HISS and r²SCAN"}, "the_lower_barrier_on_the_curves_is": {"the hole's": "HSE06, DD-r²SCAN, HISS and r²SCAN"}, "the_electron's_capture_is": {"inverted": "HSE06, DD-r²SCAN, HISS and r²SCAN"}, "the_hole's_capture_is": {"inverted": "HSE06, DD-r²SCAN, HISS and r²SCAN"}, "range_of_λ_among_the_hybrids_as_percent_of_its_mean": 9}, "atoms_in_HSE06": {"orbital_that_takes_the_carrier": "By Löwdin's projections at x = 0.5 and one k-point, which can make like atoms differ, it has 38% on Au1 (mostly d), 13% on O2 (mostly p), 13% on O4 (mostly p), 13% on O1 (mostly p) and 13% on O3 (mostly p), and 1% on the half of the atoms that is furthest from the defect.", "bonds_and_near_distances_that_change_most_Å_from_+3_to_+2": ["O2–Au1 1.962 → 2.095", "O4–Au1 1.962 → 2.095", "O1–Au1 1.962 → 2.092", "O3–Au1 1.962 → 2.093", "Hf4–O4 2.264 → 2.185", "Hf3–O2 2.264 → 2.185"], "columns": "atom | place at x = 0, in Å from the defect's middle | move to x = 1, in Å | moments at x = 0 and 1, in μB | Bader charges likewise", "nearest_atoms": ["Au1 | 0.00 0.00 0.00 | 0.00 0.00 0.00 | 0.00 0.44 | 1.08 0.72", "O1 | 0.51 -1.69 -0.85 | 0.06 -0.10 -0.06 | 0.00 0.13 | -1.17 -1.23", "O2 | 0.06 0.89 -1.75 | 0.01 0.07 -0.11 | 0.00 0.13 | -1.18 -1.24", "O3 | -0.51 1.69 0.85 | -0.06 0.10 0.06 | 0.00 0.13 | -1.17 -1.23", "O4 | -0.06 -0.89 1.75 | -0.01 -0.07 0.11 | 0.00 0.13 | -1.18 -1.24", "Hf1 | -2.00 0.21 1.72 | 0.05 0.00 0.00 | 0.00 -0.01 | 2.71 2.71", "Hf2 | 2.00 -0.21 -1.72 | -0.05 0.00 0.00 | 0.00 -0.01 | 2.71 2.71", "O5 | 2.39 1.27 -0.17 | -0.01 0.00 0.00 | 0.00 0.00 | -1.40 -1.40", "O6 | -2.39 -1.27 0.17 | 0.01 0.00 0.00 | 0.00 0.00 | -1.40 -1.40", "Hf3 | -0.80 0.17 -3.71 | 0.01 0.03 0.00 | 0.00 0.01 | 2.79 2.79", "Hf4 | 0.80 -0.17 3.71 | -0.01 -0.03 0.00 | 0.00 0.01 | 2.79 2.79"]}, "curves_in_HSE06": {"columns": "x | Q in u½Å | the cell's energy in eV above its own minimum, of Au_i(+3) | of Au_i(+2). Brackets mark a point that the curve leaves out, as one charge's electrons are changing their state there or before it, and a dash one that wasn't obtained.", "points": ["-1.32 | -2.86 | 2.627 | –", "-1.00 | -2.16 | 1.423 | (4.540)", "-0.68 | -1.47 | 0.622 | 3.409", "-0.35 | -0.77 | 0.159 | 2.162", "0.00 | 0.00 | 0.000 | 1.136", "0.25 | 0.54 | 0.072 | 0.620", "0.50 | 1.09 | 0.276 | 0.267", "0.75 | 1.63 | 0.594 | 0.065", "1.00 | 2.17 | 1.012 | 0.000", "1.36 | 2.96 | 1.769 | 0.128", "1.80 | 3.90 | 2.831 | 0.579", "2.27 | 4.92 | (4.058) | 1.374", "2.79 | 6.06 | (5.373) | 2.566"]}, "host_crystal": {"primitive_cell_Å": ["5.1136 0.0000 -0.0068", "0.0000 5.1816 0.0000", "-0.8647 0.0000 5.2237"], "supercell_matrix": [[-1, 2, -1], [1, 2, 1], [2, -1, -1]], "nearest_image_Å": 12.4, "means_over_directions_in_r²SCAN": {"optical_permittivity": 4.55, "static_permittivity": 17.6, "mean_longitudinal_optical_phonon_meV": 83}, "masses_of_one_band_and_valley_in_HSE06": {"electron": {"density_of_states": 1.6, "harmonic_mean": 1.3}, "hole": {"density_of_states": 3.1, "harmonic_mean": 2.7}}}, "notes_on_the_results": {"notes_with_values_in_HSE06_unless_they_name_another_method": ["Au_i(+2) is never the lowest charge (a negative U), by at least 0.04 eV: +3 and +1 are equal at 2.13 eV from the valence band's edge."]}, "run_times": ["HSE06 relaxation and search for lower electronic states in our DFT code, 3 runs (145 atoms): 31 to 33 s each on one H100.", "HSE06 in our DFT code: both charges' relaxations, the points of both curves, and the searches for lower electronic states (145 atoms): 229 s on one H100.", "HSE06 relaxation of the perfect supercell, and band edges in the primitive cell, in our DFT code (144 atoms): 19 s on one H200.", "HSE06 electron–phonon couplings with the band edges in our DFT code (145 atoms): 159 s on one H100.", "DD-r²SCAN in our DFT code: both charges' relaxations, the points of both curves, and the searches for lower electronic states (145 atoms): 281 s on one H100.", "DD-r²SCAN relaxation of the perfect supercell, and band edges in the primitive cell, in our DFT code (144 atoms): 17 s on one H200.", "HISS in our DFT code: both charges' relaxations, the points of both curves, and the searches for lower electronic states (145 atoms): 278 s on one H100.", "HISS relaxation of the perfect supercell, and band edges in the primitive cell, in our DFT code (144 atoms): 49 s on one H200.", "r²SCAN in our DFT code: both charges' relaxations, the points of both curves, and the searches for lower electronic states (145 atoms): 1,797 s on 32 vCPUs (AMD EPYC 9755).", "r²SCAN relaxation of the perfect supercell, and band edges in the primitive cell, in our DFT code (144 atoms): 20 s on 32 vCPUs (AMD EPYC)."]}